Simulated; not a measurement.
{"material": "amorphous SiO₂/largely crystalline HfO₂ with an oxide layer of 75% Lu and 25% V", "family": "dipole layers between amorphous silica and largely crystalline hafnia", "design": {"dopant": "Lu", "codopant": "V", "share": 25}, "added_cations_1e14_per_cm2": {"Lu": 5.44, "V": 1.81}, "method": "Learned potentials made this structure. NEP89 quenched the two films, and PET-MAD relaxed them, and then, with every mass set to 25 u, melted the middle of the stack at 5000 K, held it at 3200 K for 4.5 ps, cooled it to 1400 K in 9 ps and then to 100 K, and relaxed it. r²SCAN at 500 eV (PAW, Γ point, dipole correction) then relaxed it for up to 12 steps, towards 0.12 eV/Å. Atoms tagged 0 stayed where the potentials put them, and those tagged 2 moved as one body. The undoped stacks' and crystalline oxides' values were calculated beforehand in the DFT code, with the same PAW files. A threshold shift is the vacuum step of a blank, which is the same stack with a layer of HfO₂, less this stack's.", "check_against_measurements": "This method missed its check: for six elements, differences between mean shifts were 0.32 V off, where 0.25 was allowed and predicting no change gives 0.44. That supports a large change's direction, and not its size. The other quantities are unchecked. No measured shift was compared for Lu. No measured shift was compared for V.", "limits": "There is no silicon channel, gate metal or fixed charge, and the layer was put at the interface by hand. The potentials have no explicit long-range electrostatics. PET-MAD's energies favour large dipoles more than r²SCAN's do, so it probably exaggerates differences between layers. The slab's free faces can set its gap. The melt's height is fixed by an assumed volume for each oxide, which the added thickness mostly repeats.", "note": "This is one small glass. Its step scatters from glass to glass by 0.6 to 1.2 V, depending on the layer, so only the mean of many is a prediction. A state's shares are as the DFT code divides it among the atoms, and another division would give other shares.", "zero_of_the_shifts": "The blank only adds HfO₂ to HfO₂, which should shift nothing, yet its vacuum step lies 0.26 ± 0.05 V from that of the stack with no layer, for an unknown cause. So the zero of these shifts is unsure by about that much, and those from the blank were mostly more negative than the measured ones. This layer's mean shift is negative from the blank and positive from the stack with no layer, so the calculation doesn't show which way it moves a threshold.", "threshold_shift_of_all_cells_V": {"mean": -0.107, "standard_error": 0.081, "cells": 127, "mean_from_the_stack_with_no_layer": 0.166}, "r2SCAN": {"vacuum_step_hafnia_less_silica_eV": -2.472, "slab_gap_eV": 1.722, "highest_filled_state_shares": {"Si": 0.03, "O": 0.91, "Hf": 0.0, "Lu": 0.06, "V": 0.0}, "lowest_empty_state_shares": {"Si": 0.0, "O": 0.27, "Hf": 0.04, "Lu": 0.01, "V": 0.68}, "threshold_shift_V": 1.076, "largest_force_left_eV_per_angstrom": 0.086, "dopants": {"Lu": {"effective_coordination_number": 4.79, "oxygen_bond_angstrom": 2.157, "share_of_its_oxygens_on_Si": 0.59, "share_of_its_oxygens_on_Hf": 0.27}, "V": {"effective_coordination_number": 3.84, "oxygen_bond_angstrom": 1.721, "share_of_its_oxygens_on_Si": 0.12, "share_of_its_oxygens_on_Hf": 0.62}}, "Si_O_Si_bridges": 42, "oxygens_on_one_Si": 12, "O_O_bonds": 0}, "structure_from_the_learned_potentials": {"cell_angstrom": [10.5, 10.5, 29.0], "elements": "Si O O Si O O O O O O O O O O Si O O O O Si O Si O Si O O O Si O O Si O Si Si O O O O O Si O O Si Si Si Si Si O O O O O O Si Si O O O Si Si Si Si O O O O O O Si Si O O O O Hf O O Hf Hf O O Hf O O O O O Hf Hf O O Hf Hf O O Hf O O O O O Hf O O O Hf Hf Hf O O Hf O O O Hf O O O O O O O O Hf O Hf Hf Hf Hf O O O O O O O O Hf Hf Hf Hf O O O Lu V Lu O O O O Lu Lu O O Lu O O V O O Lu O O O O", "tags": "1001111100110100100000001010110110011001000101000001100100111100111110012212212222211111122211212111212122211212122211221122112121112212122211111111111111111111111111", "positions_angstrom": [[5.262, 6.763, 12.215], [6.033, 1.217, 6.152], [3.886, 8.082, 8.468], [5.688, 5.195, 9.738], [9.151, 0.288, 12.63], [1.591, 7.199, 12.207], [10.068, 0.562, 9.823], [10.012, 5.333, 9.768], [4.447, 2.524, 7.879], [1.002, 2.716, 5.115], [8.942, 2.508, 13.869], [8.942, 4.253, 11.974], [8.086, 0.843, 7.838], [1.46, 7.759, 9.576], [3.244, 1.565, 8.408], [6.092, 9.52, 7.684], [4.91, 3.861, 10.223], [9.304, 9.105, 7.887], [6.905, 5.936, 5.88], [1.547, 9.244, 5.719], [5.449, 5.414, 8.131], [9.769, 4.477, 8.348], [0.288, 3.91, 7.248], [2.596, 6.413, 5.842], [4.543, 8.277, 12.415], [10.462, 9.365, 5.44], [8.181, 9.758, 10.25], [6.982, 0.121, 6.854], [9.996, 7.614, 13.879], [7.248, 5.058, 10.163], [2.14, 1.703, 5.73], [3.474, 3.045, 12.323], [1.09, 7.619, 13.8], [4.805, 9.402, 8.655], [7.857, 9.764, 5.786], [8.94, 3.327, 9.218], [2.664, 9.461, 11.108], [8.753, 5.523, 7.658], [1.642, 5.239, 5.244], [9.369, 0.974, 14.113], [5.622, 3.816, 5.979], [9.032, 7.354, 5.823], [8.516, 5.862, 6.094], [9.387, 4.005, 13.511], [4.952, 2.414, 6.328], [9.495, 10.208, 11.159], [9.152, 8.893, 6.251], [4.192, 6.049, 5.822], [2.104, 0.169, 5.178], [2.278, 7.878, 5.137], [9.487, 4.816, 5.233], [2.956, 2.05, 9.909], [0.056, 9.036, 11.411], [5.515, 5.344, 6.495], [2.284, 7.912, 8.219], [5.174, 9.653, 10.22], [2.138, 6.531, 7.397], [2.01, 1.713, 7.366], [8.903, 10.36, 8.868], [1.464, 8.361, 11.059], [3.418, 3.405, 10.725], [8.73, 4.486, 10.407], [3.814, 0.082, 8.246], [1.738, 9.137, 7.322], [2.38, 4.615, 10.698], [0.981, 0.999, 18.118], [6.755, 6.989, 12.765], [0.272, 0.814, 14.817], [4.232, 9.634, 11.529], [0.465, 4.179, 5.658], [3.65, 2.209, 5.38], [1.037, 8.36, 18.315], [7.288, 10.066, 23.818], [2.04, 3.055, 23.836], [7.554, 8.157, 19.735], [2.04, 10.06, 23.824], [4.484, 6.552, 23.885], [2.537, 8.116, 19.692], [5.912, 3.056, 22.344], [9.728, 3.059, 23.882], [7.288, 3.063, 23.812], [0.667, 10.061, 22.352], [9.729, 6.562, 23.876], [1.475, 5.474, 17.934], [0.904, 10.167, 20.263], [6.091, 10.11, 20.157], [8.192, 2.891, 16.734], [8.225, 4.955, 16.624], [7.922, 4.646, 19.905], [2.04, 6.562, 23.834], [4.484, 3.05, 23.88], [0.67, 3.062, 22.361], [2.017, 4.827, 19.729], [3.537, 0.606, 15.268], [10.053, 4.81, 22.066], [4.779, 10.079, 18.542], [2.076, 8.308, 21.872], [3.428, 9.98, 20.094], [3.583, 1.114, 18.151], [4.687, 5.928, 17.42], [7.324, 8.31, 21.867], [10.279, 6.687, 18.392], [10.051, 8.312, 22.06], [0.926, 6.587, 20.232], [2.079, 4.813, 21.879], [8.582, 8.311, 23.449], [3.332, 1.303, 23.457], [7.524, 1.122, 19.701], [3.497, 6.275, 19.868], [7.326, 4.818, 21.863], [2.326, 1.204, 19.691], [4.483, 10.053, 23.882], [6.866, 4.827, 18.195], [9.729, 10.061, 23.875], [8.579, 1.31, 23.446], [7.323, 1.311, 21.86], [6.067, 2.153, 15.336], [6.158, 3.344, 20.19], [10.052, 1.314, 22.062], [4.796, 1.304, 22.061], [6.202, 6.43, 20.226], [4.95, 8.145, 15.645], [4.802, 4.807, 22.069], [3.332, 8.302, 23.458], [0.957, 2.977, 19.972], [5.024, 4.97, 19.26], [8.58, 4.81, 23.449], [10.169, 9.891, 18.715], [5.914, 10.056, 22.35], [9.434, 4.64, 18.43], [3.537, 3.614, 19.382], [1.775, 9.016, 14.124], [2.076, 1.315, 21.872], [4.8, 8.304, 22.067], [2.763, 3.291, 15.145], [7.289, 6.562, 23.828], [8.774, 6.55, 19.919], [0.67, 6.561, 22.357], [5.918, 6.557, 22.355], [3.335, 4.804, 23.462], [10.088, 2.64, 18.334], [8.96, 0.949, 18.148], [5.19, 6.484, 10.597], [8.987, 8.322, 18.189], [8.1, 7.027, 14.25], [5.546, 7.304, 16.93], [1.806, 1.53, 16.042], [8.633, 9.949, 20.113], [6.437, 0.883, 17.799], [1.895, 6.448, 14.582], [8.701, 2.766, 19.958], [2.39, 5.029, 12.751], [1.375, 4.843, 15.828], [8.174, 0.467, 15.218], [9.789, 6.158, 16.465], [4.237, 2.152, 14.041], [7.034, 6.606, 16.158], [3.795, 8.423, 18.119], [7.239, 1.525, 16.297], [8.405, 4.909, 14.513], [4.392, 0.243, 12.694], [3.748, 9.308, 14.316], [6.31, 8.416, 18.106], [0.425, 4.353, 13.774], [4.36, 5.735, 13.029], [0.397, 3.137, 16.64]]}, "structure_after_r2SCAN": {"cell_angstrom": [10.5, 10.5, 29.0], "elements": "Si O O Si O O O O O O O O O O Si O O O O Si O Si O Si O O O Si O O Si O Si Si O O O O O Si O O Si Si Si Si Si O O O O O O Si Si O O O Si Si Si Si O O O O O O Si Si O O O O Hf O O Hf Hf O O Hf O O O O O Hf Hf O O Hf Hf O O Hf O O O O O Hf O O O Hf Hf Hf O O Hf O O O Hf O O O O O O O O Hf O Hf Hf Hf Hf O O O O O O O O Hf Hf Hf Hf O O O Lu V Lu O O O O Lu Lu O O Lu O O V O O Lu O O O O", "tags": "1001111100110100100000001010110110011001000101000001100100111100111110012212212222211111122211212111212122211212122211221122112121112212122211111111111111111111111111", "positions_angstrom": [[5.25, 6.677, 12.197], [6.033, 1.217, 6.152], [3.886, 8.082, 8.468], [5.693, 5.146, 9.721], [9.012, 0.132, 12.596], [1.577, 7.133, 12.208], [10.019, 0.528, 9.853], [9.991, 5.25, 9.811], [4.447, 2.524, 7.879], [1.002, 2.716, 5.115], [8.901, 2.307, 13.903], [8.872, 3.963, 11.913], [8.086, 0.843, 7.838], [1.459, 7.73, 9.576], [3.244, 1.565, 8.408], [6.092, 9.52, 7.684], [4.939, 3.796, 10.204], [9.304, 9.105, 7.887], [6.905, 5.936, 5.88], [1.547, 9.244, 5.719], [5.449, 5.414, 8.131], [9.769, 4.477, 8.348], [0.288, 3.91, 7.248], [2.596, 6.413, 5.842], [4.589, 8.211, 12.395], [10.462, 9.365, 5.44], [8.152, 9.659, 10.204], [6.982, 0.121, 6.854], [9.973, 7.487, 13.862], [7.243, 5.011, 10.171], [2.14, 1.703, 5.73], [3.484, 3.0, 12.299], [1.066, 7.484, 13.808], [4.805, 9.402, 8.655], [7.857, 9.764, 5.786], [8.904, 3.286, 9.13], [2.666, 9.387, 11.149], [8.753, 5.523, 7.658], [1.642, 5.239, 5.244], [9.292, 0.757, 14.077], [5.622, 3.816, 5.979], [9.032, 7.354, 5.823], [8.516, 5.862, 6.094], [9.328, 3.786, 13.45], [4.952, 2.414, 6.328], [9.445, 10.106, 11.131], [9.152, 8.893, 6.251], [4.192, 6.049, 5.822], [2.104, 0.169, 5.178], [2.278, 7.878, 5.137], [9.487, 4.816, 5.233], [2.953, 2.009, 9.915], [0.053, 8.988, 11.418], [5.515, 5.344, 6.495], [2.284, 7.912, 8.219], [5.175, 9.642, 10.222], [2.138, 6.531, 7.397], [2.01, 1.713, 7.366], [8.879, 10.341, 8.86], [1.454, 8.304, 11.064], [3.446, 3.361, 10.702], [8.699, 4.365, 10.374], [3.814, 0.082, 8.246], [1.738, 9.137, 7.322], [2.418, 4.58, 10.649], [0.983, 0.72, 18.036], [6.753, 6.844, 12.743], [0.2, 0.549, 14.751], [4.24, 9.566, 11.523], [0.465, 4.179, 5.658], [3.65, 2.209, 5.38], [1.03, 8.046, 18.246], [7.3, 9.752, 23.738], [2.052, 2.741, 23.755], [7.561, 7.857, 19.654], [2.053, 9.746, 23.743], [4.496, 6.238, 23.804], [2.53, 7.81, 19.601], [5.925, 2.741, 22.264], [9.74, 2.745, 23.801], [7.3, 2.748, 23.732], [0.68, 9.746, 22.272], [9.742, 6.248, 23.795], [1.456, 5.178, 17.868], [0.908, 9.857, 20.177], [6.106, 9.797, 20.089], [8.172, 2.605, 16.712], [8.194, 4.67, 16.535], [7.902, 4.348, 19.816], [2.052, 6.248, 23.754], [4.496, 2.736, 23.799], [0.682, 2.747, 22.28], [2.006, 4.523, 19.648], [3.568, 0.432, 15.257], [10.065, 4.496, 21.986], [4.768, 9.772, 18.487], [2.089, 7.994, 21.792], [3.43, 9.665, 20.03], [3.61, 0.831, 18.127], [4.657, 5.646, 17.32], [7.337, 7.995, 21.787], [10.256, 6.388, 18.319], [10.063, 7.997, 21.98], [0.92, 6.275, 20.162], [2.092, 4.498, 21.799], [8.595, 7.996, 23.369], [3.344, 0.988, 23.377], [7.539, 0.804, 19.619], [3.494, 5.973, 19.79], [7.338, 4.504, 21.783], [2.323, 0.906, 19.611], [4.495, 9.738, 23.802], [6.848, 4.536, 18.104], [9.742, 9.746, 23.795], [8.592, 0.996, 23.366], [7.335, 0.997, 21.78], [6.036, 1.942, 15.33], [6.142, 3.054, 20.113], [10.064, 0.999, 21.982], [4.809, 0.989, 21.98], [6.208, 6.107, 20.148], [4.99, 7.955, 15.579], [4.814, 4.492, 21.989], [3.344, 7.988, 23.377], [0.953, 2.676, 19.916], [5.007, 4.677, 19.152], [8.592, 4.496, 23.369], [10.17, 9.593, 18.626], [5.926, 9.742, 22.269], [9.412, 4.349, 18.364], [3.528, 3.327, 19.275], [1.768, 8.847, 14.234], [2.088, 1.001, 21.792], [4.812, 7.99, 21.986], [2.697, 3.067, 15.086], [7.302, 6.247, 23.748], [8.77, 6.255, 19.848], [0.683, 6.247, 22.277], [5.931, 6.242, 22.274], [3.347, 4.489, 23.382], [10.067, 2.351, 18.256], [8.952, 0.643, 18.067], [5.172, 6.422, 10.584], [8.972, 8.029, 18.104], [8.088, 6.848, 14.237], [5.514, 7.035, 16.854], [1.75, 1.267, 15.938], [8.656, 9.64, 20.038], [6.422, 0.575, 17.74], [1.819, 6.253, 14.549], [8.679, 2.461, 19.875], [2.362, 4.933, 12.704], [1.315, 4.593, 15.748], [8.102, 0.207, 15.165], [9.761, 5.87, 16.397], [4.23, 2.002, 13.993], [7.0, 6.334, 16.119], [3.782, 8.125, 18.033], [7.2, 1.261, 16.26], [8.339, 4.694, 14.436], [4.394, 0.162, 12.698], [3.757, 9.135, 14.296], [6.292, 8.101, 18.055], [0.361, 4.163, 13.697], [4.316, 5.69, 13.022], [0.335, 2.871, 16.558]]}, "run_times": ["melt and quench of 2 cells with the learned potential PET-MAD, 64 runs (166 atoms): 2,154 to 5,784 s each on 4 vCPUs (AMD EPYC, Intel Xeon).", "r²SCAN relaxation, 128 runs (166 atoms): 105 to 1,331 s each on 16 vCPUs (AMD EPYC, Intel Xeon).", "HSE06 single point, 4 runs (166 atoms): 448 to 877 s each on 16 vCPUs (AMD EPYC, Intel Xeon)."]}